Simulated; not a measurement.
{"formula": "CaCu2Zn2", "space_group": "I4/mmm", "property": "orbital make-up of the electronic states", "method": {"name": "r²SCAN, with Löwdin's projections of the states", "program": "our DFT code", "known_error": "In our tests on 61 crystals, our DFT code and VASP agreed within 0.05 eV on a centre and 1 point on a share nine times in ten, but another choice of orbitals often changes a share by 10 to 60% of itself, and typically moves a centre by 0.1 eV, or by 0.3 for an early metal's d and 0.7 for a metal's p."}, "notes": ["Our DFT code projects the states on free atoms' orbitals, made orthogonal by Löwdin's method, and our own script averages over energy, so counts and shares are approximate.", "A shell's centre is the mean energy of the middle 80% of its filled states, over all its element's atoms, and its marks are the means around their 10% and 90% points. Its count includes its share of the bonds, so a formally empty shell has one too.", "In our tests against measurement (in arXiv:1505.05245 and arXiv:2007.11150), r²SCAN put the d states of Zn and Cd 1.6 to 3.2 eV too high.", "Energies are from the Fermi level, and states are counted down to −12 eV, or −17 for Zn 3d. A shell may have gaps between its marks, so its centre is a mean and needn't be a level. Weight in a distant band can pull a mark far out, and the centre too.", "Densities of states are of both spins, and are converged to about 5%, except beside narrow peaks and in dips. Those at the Fermi level are averaged over about 0.1 eV, so beside a steep edge they take in its tail.", "The empty d shell of Ca is projected on for the shares, and not for the counts.", "The d shell of Ca is wide enough to take in part of the neighbours' states, so its weight at the Fermi level can be too high."], "caution": "Some of these results are doubtful; see the notes after them.", "structure": {"cell": {"a": 4.212, "c": 19.607}, "sites": [["Ca", "4e", 0, 0, 0.1289], ["Cu", "4d", 0, 0.5, 0.25], ["Cu", "4e", 0, 0, 0.4347], ["Zn", "4c", 0, 0.5, 0], ["Zn", "4e", 0, 0, 0.3122]], "relaxed_in": "r²SCAN", "starting_structure": "a calculated one from the Alexandria database"}, "values": {"filled_shells": {"Cu 3d": {"electrons_per_atom": 9.8, "centre_eV": -3.2, "lower_mark_eV": -4.0, "upper_mark_eV": -2.6}, "Zn 3d": {"electrons_per_atom": 10.0, "centre_eV": -7.47, "lower_mark_eV": -7.7, "upper_mark_eV": -7.2}}, "states_at_the_fermi_level_per_eV_per_atom": 0.44, "mean_states_per_eV_per_atom_in_ranges_from_the_fermi_level": {"−1.5 to 0 eV": 0.35, "−0.3 to 0 eV": 0.41, "0 to 0.3 eV": 0.48, "0 to 1.5 eV": 0.44}, "shares_at_the_fermi_level_percent": {"Ca 3d": 24, "Cu 3d": 7, "Zn 3d": 1, "the rest": 68}, "states_at_the_fermi_level_per_eV_per_atom_of_its_element": {"Ca 3d": 0.54, "Cu 3d": 0.082, "Zn 3d": 0.007}}, "ground_state": {"method": "r²SCAN", "program": "our DFT code", "energy_above_hull_meV_per_atom": 63, "magnetic_order": "none"}, "notes_on_the_results": {"notes": ["Within 1.5 eV of the Fermi level the density of states, per eV and atom and averaged over about 0.1 eV, is highest (0.49) at +0.45 eV. Within 1.5 eV of the Fermi level it is lowest (0.29) at −1.15 eV.", "The rest of the states lies in shells that aren't named, such as most elements' outer s, or in no orbital, as between the atoms. At the Fermi level it is so large that the named shells are a poor description. Most metals' empty p shells aren't projected on, so their neighbours' counts and shares take in part of that weight."]}, "run_times": {"this_property": ["Our DFT code, r²SCAN single point with density of states, 2 runs (10 atoms, 9×9×9 k-mesh, 16×16×16 k-mesh for the density of states): 31 to 33 s each on 16 vCPUs.", "Of these, the runs added for the analysis of the shells (methods run: r²SCAN) used 8.8 vCPU-minutes.", "Of these, the runs added for the analysis of the Fermi level (methods run: r²SCAN) used 8.3 vCPU-minutes.", "A calculation may also rest on runs that weren't added for it."]}}